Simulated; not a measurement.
{"formula": "Cs3AuS2", "space_group": "R-3c", "property": "spin–orbit splittings at the band edges", "method": {"name": "r²SCAN with spin–orbit coupling", "program": "dft", "known_error": "In our tests on 11 semiconductors with no atom heavier than tellurium, r²SCAN's split-off energies were typically 5% under the measured ones (in Carrier and Wei, arXiv:cond-mat/0403409), while its gaps are usually too narrow, and its spin splittings have had only one test against measurement (Sakano et al., arXiv:1205.3005)."}, "notes": ["The bands, and so the gap, were made self-consistent with spin–orbit coupling, with no atom moved.", "The crystal has an inversion, which with time reversal keeps every level twofold, so no band's spins are split.", "The remaining notes are on the crystal's structure and ground state.", "The gap in r²SCAN+rVV10 is typically 20 to 30% too narrow, by our tests."], "structure": {"cell": {"a": 9.405, "c": 18.465}, "sites": [["Cs", "18e", 0.2822, 0, 0.25], ["Au", "6b", 0, 0, 0], ["S", "12c", 0, 0, 0.1254]], "relaxed_in": "r²SCAN+rVV10", "starting_structure": "a calculated one, made by putting other elements into a structure from the Materials Project or the Crystallography Open Database and relaxing it with the learned potential PET-OMat"}, "values": {"r²SCAN_gap_without_the_coupling_eV": 2.63, "r²SCAN_gap_with_the_coupling_eV": 2.55, "valence_top_at": "Γ", "conduction_bottom_at": "Γ", "valence_spin_splitting_meV": 0, "valence_spin_splitting_coefficient_α_eV_Å": 0, "conduction_spin_splitting_meV": 0, "conduction_spin_splitting_coefficient_α_eV_Å": 0}, "ground_state": {"method": "r²SCAN+rVV10", "program": "dft", "energy_above_hull_meV_per_atom": 0, "magnetic_order": "none"}, "notes_on_the_results": {"notes": ["Without the coupling, neither edge is a threefold level that lies clear of the other bands, so no split-off energy is given."]}, "run_times": {"this_property": ["r²SCAN single point, 2 runs (12 atoms): 3 s (3×3×3 k-mesh) and 6 s (80 k-points) on 4 vCPUs (AMD EPYC).", "r²SCAN single point with band energies, 2 runs (12 atoms, 3×3×3 k-mesh): 4 s (bands at 3 k-points) and 10 s (bands at 35 k-points) on 4 vCPUs (AMD EPYC).", "r²SCAN+SOC single point with band energies (12 atoms, 3×3×3 k-mesh, with a search for the band edges over many further k-points): 13 s on 16 vCPUs (Intel Xeon).", "Together these used 5.0 vCPU-minutes."]}}